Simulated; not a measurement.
{"formula": "CoIr6Pt", "space_group": "C2/m", "property": "magnetic moments under pressure", "method": {"name": "r²SCAN, from cells of slightly less and more volume with the shape and atoms relaxed, at 0 K", "program": "dft", "known_error": "In our tests of r²SCAN on three strongly magnetic metals, the net moment's fall with pressure was within 12% of the measured one in two of them, but three times too small in YFe₂, and in 29 crystals whose d ln m/d ln V was 1 or more, another meta-GGA found no magnetic order in half, and typically differed by a factor of two in the rest."}, "notes": ["The values leave out spin–orbit coupling.", "The remaining notes are on the crystal's structure and ground state.", "r²SCAN puts the magnetic metals Cr, Fe and Co too low in energy beside many of their compounds, so one that has been made can seem unstable, most of all where that element is among its competing phases.", "r²SCAN can give a metal moments that are too large, or that the real one lacks, and can choose the wrong order."], "structure": {"cell": {"a": 8.542, "b": 3.827, "c": 7.655, "beta": 116.54}, "sites": [["Co", "2a", 0, 0, 0], ["Ir", "4i", 0.245, 0, 0.3668], ["Ir", "4i", 0.2539, 0, 0.8814], ["Ir", "4i", 0.4999, 0, 0.2457], ["Pt", "2c", 0, 0, 0.5]], "relaxed_in": "r²SCAN", "starting_structure": "a calculated one from the Alexandria database"}, "values": {"log_moment_slope_with_log_volume": 1.25, "hydrostatic_bulk_modulus_GPa": 335}, "ground_state": {"method": "r²SCAN", "program": "dft", "energy_above_hull_meV_per_atom": 69, "magnetic_order": "ferromagnetic"}, "notes_on_the_results": {"notes": ["With 2% less and more volume (steps of 0.02 in ln V), and the shape and atoms relaxed, in the same magnetic order, the pressure changes by +7.04 and −6.36 GPa, which is a bulk modulus of 335 GPa. Each 1% of volume changes a by 0.33%, b by 0.33% and c by 0.34%, and the angles too.", "The integral of the spin density's size, which is 0.38 μB per atom, changes by −2.57% when squeezed and by +2.42% when stretched, so d ln m/d ln V is 1.25. The net moment changes by −0.076 and +0.074 μB per formula unit."]}, "run_times": {"this_property": ["r²SCAN relaxation in a fixed cell, 7 runs (8 atoms, 882 k-points, spin-polarised): from 32 s (3 steps) to 97 s (5 steps) on 16 vCPUs, summing to 7.2 min."]}}